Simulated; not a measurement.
{"material": "amorphous SiO₂/largely crystalline HfO₂ with an oxide layer of 50% Hg and 50% Lu", "family": "dipole layers between amorphous silica and largely crystalline hafnia", "design": {"dopant": "Lu", "codopant": "Hg", "share": 50}, "added_cations_1e14_per_cm2": {"Hg": 3.63, "Lu": 3.63}, "method": "Learned potentials made this structure. NEP89 quenched the two films, and PET-MAD relaxed them, and then, with every mass set to 25 u, melted the middle of the stack at 5000 K, held it at 3200 K for 4.5 ps, cooled it to 1400 K in 9 ps and then to 100 K, and relaxed it. r²SCAN at 500 eV (PAW, Γ point, dipole correction) then relaxed it for up to 12 steps, towards 0.12 eV/Å. Atoms tagged 0 stayed where the potentials put them, and those tagged 2 moved as one body. The undoped stacks' and crystalline oxides' values were calculated beforehand in the DFT code, with the same PAW files. A threshold shift is the vacuum step of a blank, which is the same stack with a layer of HfO₂, less this stack's.", "check_against_measurements": "This method missed its check: for six elements, differences between mean shifts were 0.32 V off, where 0.25 was allowed and predicting no change gives 0.44. That supports a large change's direction, and not its size. The other quantities are unchecked. No measured shift was compared for Hg. No measured shift was compared for Lu.", "limits": "There is no silicon channel, gate metal or fixed charge, and the layer was put at the interface by hand. The potentials have no explicit long-range electrostatics. PET-MAD's energies favour large dipoles more than r²SCAN's do, so it probably exaggerates differences between layers. The slab's free faces can set its gap. The melt's height is fixed by an assumed volume for each oxide, which the added thickness mostly repeats.", "note": "This is one small glass. Its step scatters from glass to glass by 0.6 to 1.2 V, depending on the layer, so only the mean of many is a prediction. A state's shares are as the DFT code divides it among the atoms, and another division would give other shares.", "zero_of_the_shifts": "The blank only adds HfO₂ to HfO₂, which should shift nothing, yet its vacuum step lies 0.26 ± 0.05 V from that of the stack with no layer, for an unknown cause. So the zero of these shifts is unsure by about that much, and those from the blank were mostly more negative than the measured ones.", "left_out_of_the_mean_because": "the gap was under 0.2 eV", "r2SCAN": {"vacuum_step_hafnia_less_silica_eV": -1.445, "slab_gap_eV": 0.016, "highest_filled_state_shares": {"O": 0.9, "Si": 0.03, "Hf": 0.0, "Lu": 0.0, "Hg": 0.07}, "lowest_empty_state_shares": {"O": 0.95, "Si": 0.0, "Hf": 0.03, "Lu": 0.01, "Hg": 0.01}, "threshold_shift_V": 0.062, "largest_force_left_eV_per_angstrom": 0.1, "dopants": {"Hg": {"effective_coordination_number": 1.9, "oxygen_bond_angstrom": 2.167, "share_of_its_oxygens_on_Si": 0.62, "share_of_its_oxygens_on_Hf": 0.38}, "Lu": {"effective_coordination_number": 5.51, "oxygen_bond_angstrom": 2.212, "share_of_its_oxygens_on_Si": 0.39, "share_of_its_oxygens_on_Hf": 0.67}}, "Si_O_Si_bridges": 41, "oxygens_on_one_Si": 15, "O_O_bonds": 0}, "structure_from_the_learned_potentials": {"cell_angstrom": [10.5, 10.5, 29.0], "elements": "O O O O O O O O Si O Si O O O Si O Si O O Si O Si O O Si Si Si O O O Si O O O Si O Si O O O Si O O O O O O O O Si Si Si Si O Si O O O O Si O O Si O Si O Si O O O Si Si Hf O O Hf Hf O O O O Hf O O O O O Hf O Hf O O O O Hf O O Hf O Hf O Hf O O O O O O Hf O O O O Hf Hf Hf O Hf O O Hf O O O Hf O Hf O O O Hf Hf O O Hf O Hf O O O Hf O Hf O O O Lu O O Lu O Lu O Hg O Hg O O O Lu Hg Hg", "tags": "001010101101101100101000000111100101010101101000101000101111001110101011212122221212212111121121211212122211222212112122112122122122112111121211111111111111111111", "positions_angstrom": [[5.346, 7.885, 5.44], [6.791, 5.822, 5.841], [2.409, 8.385, 11.636], [0.037, 2.566, 6.656], [8.257, 3.048, 10.977], [3.437, 4.273, 8.075], [7.066, 5.32, 11.761], [1.665, 0.792, 5.688], [6.353, 1.514, 13.424], [7.373, 0.542, 10.466], [1.586, 2.216, 6.45], [6.893, 4.888, 9.297], [2.934, 2.083, 12.525], [2.336, 8.826, 7.186], [7.675, 10.061, 9.182], [1.686, 3.618, 9.749], [7.77, 0.373, 6.289], [4.191, 5.452, 5.816], [9.339, 4.542, 12.906], [1.474, 7.513, 7.663], [9.876, 0.926, 11.045], [8.383, 5.905, 6.11], [7.542, 0.557, 7.884], [5.347, 9.317, 7.636], [9.937, 8.491, 5.9], [5.214, 8.133, 8.751], [2.143, 9.734, 5.825], [5.902, 2.356, 17.088], [6.056, 0.141, 14.164], [6.757, 8.759, 9.323], [10.374, 9.972, 10.426], [5.153, 6.782, 7.836], [8.458, 3.424, 7.975], [1.867, 4.088, 15.022], [2.932, 2.97, 8.89], [5.467, 1.838, 12.126], [5.375, 6.476, 6.239], [8.922, 4.795, 15.446], [8.534, 5.994, 7.735], [3.785, 0.025, 11.173], [9.028, 3.075, 6.477], [8.361, 0.896, 15.62], [9.334, 5.126, 10.206], [8.937, 9.77, 5.99], [1.579, 7.182, 9.237], [9.098, 7.178, 5.363], [3.725, 9.862, 5.384], [1.899, 6.135, 6.883], [9.27, 9.655, 9.293], [8.52, 4.809, 8.846], [5.979, 5.454, 10.507], [2.922, 4.879, 6.644], [5.168, 9.394, 6.008], [10.449, 7.977, 7.354], [0.846, 3.178, 17.145], [0.84, 8.941, 5.121], [5.546, 7.043, 10.333], [1.433, 10.122, 9.922], [7.928, 1.462, 12.894], [5.348, 3.066, 15.717], [6.382, 10.398, 5.575], [2.355, 1.893, 7.836], [2.828, 9.424, 10.458], [3.957, 2.256, 9.922], [8.362, 1.488, 11.3], [8.192, 1.866, 5.781], [4.007, 1.62, 11.429], [2.261, 3.598, 5.852], [3.825, 8.645, 9.47], [8.988, 4.465, 5.626], [1.006, 8.168, 12.491], [8.516, 4.576, 11.554], [3.967, 2.425, 23.454], [0.318, 9.999, 16.994], [2.678, 4.178, 23.824], [0.917, 6.203, 18.904], [1.302, 4.177, 22.354], [0.179, 9.428, 22.057], [7.959, 5.92, 21.863], [7.954, 9.422, 21.863], [10.162, 7.258, 15.577], [3.964, 9.425, 23.454], [6.451, 2.812, 14.475], [5.432, 5.926, 22.056], [5.118, 7.675, 23.875], [6.601, 4.129, 20.148], [2.706, 9.426, 21.871], [6.314, 2.417, 19.159], [2.452, 2.888, 17.384], [2.948, 5.147, 16.428], [5.246, 9.952, 16.843], [7.924, 7.674, 23.815], [6.592, 0.721, 20.195], [4.802, 4.558, 15.898], [1.301, 7.678, 22.356], [7.829, 9.968, 17.635], [2.673, 0.676, 23.826], [1.026, 9.513, 19.052], [1.055, 7.763, 20.223], [3.969, 5.925, 23.452], [2.565, 0.226, 18.388], [6.553, 4.177, 22.349], [1.349, 7.864, 17.807], [10.364, 7.678, 23.879], [5.12, 4.176, 23.876], [2.676, 7.678, 23.827], [0.808, 6.614, 12.716], [1.261, 3.823, 20.18], [9.212, 9.425, 23.447], [2.709, 5.929, 21.87], [0.182, 2.428, 22.058], [5.428, 9.428, 22.059], [4.101, 2.065, 15.352], [9.214, 2.426, 23.447], [6.96, 9.801, 15.856], [1.198, 8.506, 15.843], [5.115, 0.677, 23.878], [2.403, 2.197, 19.561], [7.922, 0.678, 23.812], [10.362, 0.676, 23.876], [8.43, 6.428, 16.506], [0.328, 2.243, 18.435], [7.925, 4.179, 23.825], [6.923, 7.598, 20.158], [6.545, 0.677, 22.346], [7.956, 2.434, 21.864], [3.936, 0.841, 17.074], [0.185, 5.928, 22.063], [10.367, 4.175, 23.878], [1.261, 0.789, 20.347], [1.299, 0.677, 22.354], [9.214, 5.924, 23.45], [2.727, 10.324, 15.617], [1.17, 9.018, 13.859], [6.548, 7.677, 22.346], [7.086, 5.608, 17.739], [9.361, 0.794, 17.386], [2.738, 5.668, 18.316], [2.386, 6.81, 15.518], [2.707, 2.423, 21.872], [7.747, 5.859, 19.548], [5.43, 2.428, 22.058], [9.732, 2.818, 20.082], [8.336, 2.197, 18.69], [4.322, 1.995, 19.074], [9.325, 6.765, 18.384], [2.027, 1.999, 14.448], [9.379, 4.647, 19.885], [0.58, 4.754, 17.256], [7.729, 9.494, 19.686], [7.383, 7.911, 15.652], [8.983, 2.806, 14.527], [10.33, 8.867, 11.593], [3.93, 9.153, 14.232], [0.223, 2.344, 13.353], [0.891, 3.004, 11.512], [4.531, 4.806, 10.855], [0.077, 2.281, 16.023], [9.69, 10.238, 19.309], [0.3, 5.541, 14.413], [5.092, 7.894, 12.314], [2.924, 5.925, 10.137]]}, "structure_after_r2SCAN": {"cell_angstrom": [10.5, 10.5, 29.0], "elements": "O O O O O O O O Si O Si O O O Si O Si O O Si O Si O O Si Si Si O O O Si O O O Si O Si O O O Si O O O O O O O O Si Si Si Si O Si O O O O Si O O Si O Si O Si O O O Si Si Hf O O Hf Hf O O O O Hf O O O O O Hf O Hf O O O O Hf O O Hf O Hf O Hf O O O O O O Hf O O O O Hf Hf Hf O Hf O O Hf O O O Hf O Hf O O O Hf Hf O O Hf O Hf O O O Hf O Hf O O O Lu O O Lu O Lu O Hg O Hg O O O Lu Hg Hg", "tags": "001010101101101100101000000111100101010101101000101000101111001110101011212122221212212111121121211212122211222212112122112122122122112111121211111111111111111111", "positions_angstrom": [[5.346, 7.885, 5.44], [6.791, 5.822, 5.841], [2.467, 8.394, 11.668], [0.037, 2.566, 6.656], [8.251, 2.986, 10.92], [3.437, 4.273, 8.075], [7.011, 5.25, 11.74], [1.665, 0.792, 5.688], [6.49, 1.462, 13.439], [7.424, 0.488, 10.483], [1.586, 2.216, 6.45], [6.882, 4.861, 9.267], [3.01, 2.043, 12.551], [2.336, 8.826, 7.186], [7.721, 10.053, 9.17], [1.661, 3.599, 9.719], [7.77, 0.373, 6.289], [4.191, 5.452, 5.816], [9.234, 4.463, 12.898], [1.474, 7.513, 7.663], [9.952, 0.884, 11.097], [8.383, 5.905, 6.11], [7.542, 0.557, 7.884], [5.347, 9.317, 7.636], [9.937, 8.491, 5.9], [5.214, 8.133, 8.751], [2.143, 9.734, 5.825], [6.204, 2.266, 17.098], [6.293, 0.082, 14.201], [6.78, 8.747, 9.274], [10.419, 9.925, 10.445], [5.153, 6.782, 7.836], [8.458, 3.424, 7.975], [2.196, 4.195, 15.083], [2.932, 2.97, 8.89], [5.543, 1.78, 12.178], [5.375, 6.476, 6.239], [9.165, 4.604, 15.479], [8.534, 5.994, 7.735], [3.857, 0.021, 11.142], [9.028, 3.075, 6.477], [8.669, 0.739, 15.633], [9.305, 5.105, 10.225], [8.937, 9.77, 5.99], [1.552, 7.195, 9.243], [9.098, 7.178, 5.363], [3.725, 9.862, 5.384], [1.899, 6.135, 6.883], [9.31, 9.648, 9.302], [8.52, 4.809, 8.846], [5.977, 5.435, 10.466], [2.922, 4.879, 6.644], [5.168, 9.394, 6.008], [10.449, 7.977, 7.354], [1.117, 3.003, 17.241], [0.84, 8.941, 5.121], [5.607, 7.04, 10.297], [1.471, 10.097, 9.942], [8.061, 1.428, 12.888], [5.601, 3.004, 15.774], [6.382, 10.398, 5.575], [2.355, 1.893, 7.836], [2.869, 9.419, 10.477], [3.969, 2.298, 9.96], [8.431, 1.445, 11.282], [8.192, 1.866, 5.781], [4.08, 1.601, 11.444], [2.261, 3.598, 5.852], [3.836, 8.617, 9.479], [8.988, 4.465, 5.626], [1.063, 8.076, 12.478], [8.455, 4.507, 11.529], [4.353, 2.216, 23.446], [0.569, 9.719, 17.046], [3.064, 3.969, 23.816], [1.06, 5.891, 19.051], [1.688, 3.968, 22.346], [0.565, 9.218, 22.049], [8.345, 5.711, 21.855], [8.34, 9.213, 21.855], [10.614, 6.882, 15.56], [4.35, 9.216, 23.446], [6.666, 2.755, 14.497], [5.818, 5.717, 22.048], [5.504, 7.466, 23.867], [6.96, 3.908, 20.141], [3.091, 9.216, 21.863], [6.612, 2.199, 19.159], [2.716, 2.692, 17.415], [3.266, 5.274, 16.39], [5.472, 9.808, 16.77], [8.309, 7.465, 23.807], [6.938, 0.522, 20.201], [5.066, 4.501, 15.98], [1.687, 7.469, 22.348], [8.035, 9.924, 17.665], [3.059, 0.466, 23.818], [1.327, 9.286, 19.076], [1.391, 7.545, 20.235], [4.355, 5.716, 23.444], [2.848, -0.019, 18.346], [6.939, 3.968, 22.341], [1.539, 7.552, 17.8], [10.75, 7.469, 23.871], [5.506, 3.967, 23.868], [3.061, 7.469, 23.819], [0.947, 6.496, 12.635], [1.606, 3.663, 20.177], [9.598, 9.216, 23.439], [3.095, 5.72, 21.862], [0.568, 2.218, 22.05], [5.814, 9.218, 22.051], [4.357, 2.025, 15.364], [9.6, 2.217, 23.439], [7.239, 9.694, 15.855], [1.481, 8.328, 15.806], [5.501, 0.468, 23.87], [2.72, 1.973, 19.56], [8.308, 0.469, 23.804], [10.748, 0.467, 23.868], [8.808, 6.287, 16.514], [0.62, 2.014, 18.504], [8.311, 3.97, 23.816], [7.212, 7.378, 20.172], [6.931, 0.468, 22.338], [8.342, 2.225, 21.856], [4.158, 0.68, 17.027], [0.571, 5.719, 22.055], [10.753, 3.966, 23.87], [1.626, 0.532, 20.347], [1.685, 0.468, 22.346], [9.6, 5.715, 23.442], [2.877, 10.362, 15.543], [1.173, 8.858, 13.891], [6.934, 7.468, 22.338], [7.44, 5.433, 17.709], [9.658, 0.622, 17.417], [2.941, 5.596, 18.35], [3.055, 7.048, 15.603], [3.093, 2.214, 21.864], [8.026, 5.664, 19.536], [5.816, 2.218, 22.05], [10.006, 2.666, 20.109], [8.651, 2.043, 18.71], [4.624, 1.766, 19.064], [9.601, 6.661, 18.442], [2.29, 2.043, 14.541], [9.756, 4.524, 19.865], [0.753, 4.542, 17.417], [8.039, 9.27, 19.674], [7.815, 7.828, 15.705], [9.114, 2.664, 14.587], [10.378, 8.787, 11.59], [4.118, 9.192, 14.196], [0.487, 2.736, 13.496], [0.995, 3.113, 11.545], [4.504, 4.85, 10.819], [0.377, 2.15, 16.061], [9.997, 10.042, 19.324], [0.416, 5.198, 14.174], [5.243, 7.911, 12.282], [2.899, 5.946, 10.11]]}, "run_times": ["melt and quench of 2 cells with the learned potential PET-MAD, 64 runs (162 atoms): 2,402 to 5,779 s each on 4 vCPUs (AMD EPYC, Intel Xeon).", "r²SCAN relaxation, 122 runs (162 atoms): 155 to 1,559 s each on 16 vCPUs (AMD EPYC, Intel Xeon).", "HSE06 single point, 3 runs (162 atoms): 502 to 911 s each on 16 vCPUs (AMD EPYC, Intel Xeon)."]}